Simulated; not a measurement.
{"property": "XPS core-level shifts at a defect", "host": "Hf₀.₅Zr₀.₅O₂ in hafnia's polar orthorhombic form, with Hf and Zr in alternate (001) planes", "formula": "HfZrO4", "space_group": "Pc", "defect": "Mg on a site of Hf next to N on a site of O", "symbol": "Mg_Hf–N_O(-1)", "charge": -1, "series": ["Core-level shifts of Mg in Hf₀.₅Zr₀.₅O₂ in hafnia's polar orthorhombic form, with Hf and Zr in alternate (001) planes", "Core-level shifts of N in Hf₀.₅Zr₀.₅O₂ in hafnia's polar orthorhombic form, with Hf and Zr in alternate (001) planes", "Core-level shifts of the host's atoms around a guest on a site of Hf next to N on a site of O in Hf₀.₅Zr₀.₅O₂ in hafnia's polar orthorhombic form, with Hf and Zr in alternate (001) planes"], "method": "Every value is calculated by DFT, and not measured, in the plane-wave PAW program VASP 6.6.1. The cell has 144 sites, on a lattice from r²SCAN in our DFT code, with one mean-value k-point, a cutoff of 410 eV and the PAW files Hf_sv_GW, Mg_GW, N, O and Zr_sv. The start is the lowest state of this charge in an earlier search of many sites, shapes and spins, in r²SCAN and HSE06. Its relaxation is in the meta-GGA r²SCAN, as a closed shell. That state's bonds, charges and core levels are used to choose at most three atoms, within 5.5 Å of the defect. On that structure, r²SCAN, the screened hybrid HSE06 and the GGA PBEsol give each one's binding energy as the difference of two total energies (ΔSCF), without and with a whole core hole. Its electron leaves the cell, the valence electrons relax, and the atoms and the other core electrons are held. The hole has no spin, and there is no spin–orbit coupling. Such an energy holds a constant of the PAW file, so only its shift is given, from a reference in the same supercell. Our own code aligns each cell with the perfect one by its far atoms' core levels, and takes out the potential of a charged defect's images, as Kumagai and Oba's point charges (Phys. Rev. B 89, 195205) in the crystal's calculated static permittivity. Bader charges are from critic2, with the smooth valence density summed in the whole density's basins, so they can differ from all-electron ones. The warm-ups start from neutral atoms' density, which in a charged cell draws a harmless warning from VASP's mixer (BRMIX).", "definitions": "A positive shift is to a higher binding energy. It's that between two peaks of one sample, with one Fermi level, in the limit of few defects. A defect that moves the Fermi level also moves all the peaks together, which isn't counted. A charged defect's own potential is counted, with no screening by free carriers or by a nearby defect of the other sign. The initial-state part is from the Kohn–Sham core level in the ground state, and the screening part is the rest, which is negative where the electrons screen the hole better than at the reference. The final state is the one that an SCF with a closed shell reached, and there are no satellites, widths or intensities. Few atoms lie beside a dilute defect, so a shift doesn't show that its peak could be seen. A small v is a vacancy.", "lab_check": "This method missed its lab check, whose mark was a mean miss of 25%. On 36 shifts of a host's atom with one or two known bonds changed, r²SCAN's mean miss was 0.63 eV, or 56% of the measured shifts' mean size (59% in HSE06 and 52% in PBEsol). Of the 34 that were measured at 0.3 eV or more, it gave 33 the right sign and 1 almost no shift, but it gave the smaller shift of Si–H in silicon the wrong sign. All are lines of O, C, Si, Ge or As, so no metal's line was checked, and none was measured at a lone defect in a bulk crystal. They are of the same bond at a surface, at an interface or in a film, where its strain, screening and charge differ. Our shift was too large in 13 of the 14 where our defect was charged (mostly O–H), and too small in 15 of the 22 where it was neutral. On 6 shifts between two forms of a guest, mostly in heavily doped or implanted samples, r²SCAN's mean miss was 2.55 eV (89%), with every sign right. Most of that miss is from two shifts in SiO₂ between forms of opposite charge, which it made about 2.5 times too large.", "known_error": "In our tests in r²SCAN, a cell about twice as large moved 35 shifts at 16 charged defects by a mean 0.02 eV (1.5% of their mean size) and at most 0.08, and 12 shifts at 6 neutral ones by a mean 0.04 eV (6%) and at most 0.15, at a deep defect in silicon. A cutoff of 600 eV with harder PAW files for the light elements moved 20 shifts by a mean 0.01 eV (0.7%). Like atoms' core levels in the perfect cells differ by up to 0.04 eV, and mostly by under 0.01, so a shift of under 0.1 eV means little. Searching 61 defects again, with three times the random moves, found a lower state at 7 of their 183 stable charges (4%).", "notes": ["In our test on one pair of gas molecules, the frozen core of this PAW file for Mg made the Mg 2p shift 13% larger than all-electron ΔSCF's in PySCF."], "lines": [{"line": "Mg 2p", "atom": "Mg1", "which": "the defect's own Mg", "neighbours_in_r²SCAN": "6 O at 1.97 to 2.45 Å and 1 N at 2.27 Å", "Bader_charge_in_r²SCAN_e": 1.69, "against": "the line of Mg_Hf(-2) in the same crystal", "shift_eV": {"r²SCAN": -0.16, "HSE06": -0.17, "PBEsol": -0.15}, "agreement_between_methods": "The three methods agree on the sign. They span 0.02 eV, or 13% of their mean size.", "parts_in_r²SCAN_eV": {"initial_state": -0.08, "screening": -0.08}, "alignment_and_images_included_in_r²SCAN_eV": 0.14, "reference_sites_in_r²SCAN": [{"neighbours": "7 O at 2.06 to 2.52 Å", "Bader_charge_e": 1.71}]}, {"line": "N 1s", "atom": "N2", "which": "the defect's own N", "neighbours_in_r²SCAN": "1 O at 1.52 Å, 1 Hf at 2.11 Å, 2 Zr at 2.19 to 2.69 Å and 1 Mg at 2.27 Å", "Bader_charge_in_r²SCAN_e": -1.01, "against": "the line of N_O(-1) in the same crystal", "shift_eV": {"r²SCAN": 1.98, "HSE06": 1.96, "PBEsol": 1.88}, "agreement_between_methods": "The three methods agree on the sign. They span 0.10 eV, or 5% of their mean size.", "parts_in_r²SCAN_eV": {"initial_state": 1.79, "screening": 0.19}, "alignment_and_images_included_in_r²SCAN_eV": -0.1, "reference_sites_in_r²SCAN": [{"neighbours": "2 Hf at 2.09 to 2.18 Å, 2 Zr at 2.10 to 2.17 Å and 4 O at 2.57 to 2.69 Å", "Bader_charge_e": -1.66}]}, {"line": "O 1s", "atom": "O3", "which": "the O whose bonds the defect changes most, or one of several such, which is on or near a site of its own, 1.5 Å from the nearest part of the defect", "neighbours_in_r²SCAN": "1 N at 1.52 Å, 1 Mg at 1.97 Å and 1 Zr at 2.12 Å", "Bader_charge_in_r²SCAN_e": -0.95, "against": "the line of O on the same kind of site in the perfect crystal", "shift_eV": {"r²SCAN": 1.12, "HSE06": 1.08, "PBEsol": 1.12}, "shift_from_the_mean_line_of_all_its_sites_eV": {"r²SCAN": 0.9, "HSE06": 0.84, "PBEsol": 0.89}, "agreement_between_methods": "The three methods agree on the sign. They span 0.04 eV, or 4% of their mean size.", "parts_in_r²SCAN_eV": {"initial_state": 1.11, "screening": 0.01}, "alignment_and_images_included_in_r²SCAN_eV": -0.23, "reference_sites_in_r²SCAN": [{"share": 0.25, "neighbours": "2 Hf at 2.12 to 2.24 Å and 2 Zr at 2.15 to 2.26 Å", "Bader_charge_e": -1.34, "shift_from_the_mean_eV": 0.21}, {"share": 0.25, "neighbours": "2 Hf at 2.13 to 2.25 Å and 2 Zr at 2.13 to 2.26 Å", "Bader_charge_e": -1.34, "shift_from_the_mean_eV": 0.23}, {"is_this_atom's": true, "share": 0.25, "neighbours": "2 Hf at 2.04 to 2.13 Å and 1 Zr at 2.17 Å", "Bader_charge_e": -1.32, "shift_from_the_mean_eV": -0.22}, {"share": 0.25, "neighbours": "2 Zr at 2.04 to 2.16 Å and 1 Hf at 2.13 Å", "Bader_charge_e": -1.32, "shift_from_the_mean_eV": -0.22}]}], "structure_in_r²SCAN": {"shape": "One Mg lies on a 7-fold site of Hf, with 6 O at 1.97 to 2.45 Å and 1 N at 2.27 Å. One N lies 0.47 Å from a 3-fold site of O, with 1 O at 1.52 Å, 1 Hf at 2.11 Å, 2 Zr at 2.19 to 2.69 Å and 1 Mg at 2.27 Å. Those two atoms are 2.27 Å apart. Of the host's other atoms, these have drawn apart: O–Hf from 2.14 to 3.07 Å. The site of O that holds N is of kind 3 of 4, which has 2 Hf at 2.04 to 2.14 Å and 1 Zr at 2.17 Å in the perfect crystal.", "largest_force_eV_per_Å": 0.03, "triplet_above_the_closed_shell_at_this_structure_and_k_point_eV": 3.2, "nearest_and_most_shifted_atoms": {"columns": "atom, x, y and z (Å from the defect's middle), Bader charge (e), and initial-state shift (eV; Hf 4f, Mg 2p, N 1s, O 1s and Zr 3d) from its own site in the perfect crystal, or for one of the defect's own atoms from its reference", "rows": ["Mg1 -0.666 -0.736 0.551 +1.69 -0.08", "N2 0.666 0.737 -0.550 -1.01 +1.79", "O3 -0.835 0.937 -0.477 -0.95 +1.11", "O4 -2.136 -1.554 1.630 -1.37 -0.58", "O5 0.551 -1.960 1.681 -1.37 -0.47", "Hf6 1.878 2.211 0.354 +2.60 -0.32", "O7 0.362 -1.960 -0.903 -1.38 -0.61", "O8 -0.198 0.424 2.327 -1.32 -0.55", "Zr9 1.486 -0.512 -2.155 +2.63 -0.31", "O10 -2.381 -1.620 -0.966 -1.32 -0.52", "O11 0.300 3.310 -0.918 -1.33 -0.25", "Zr12 -0.913 2.140 -2.216 +2.65 -0.32", "O13 -0.163 0.483 -3.103 -1.30 -0.28", "O14 3.501 1.087 -0.406 -1.33 +0.07", "O15 2.464 1.127 -2.988 -1.33 -0.29", "Zr16 -1.051 -2.870 2.889 +2.66 -0.24"]}, "references": {"Mg_Hf(-2)": "One Mg lies on a 7-fold site of Hf, with 7 O at 2.06 to 2.52 Å.", "N_O(-1)": "One N lies on a 4-fold site of O, with 2 Hf at 2.09 to 2.18 Å, 2 Zr at 2.10 to 2.17 Å and 4 O at 2.57 to 2.69 Å. The site of O that holds N is of kind 1 of 4, which has 2 Hf at 2.12 to 2.24 Å and 2 Zr at 2.15 to 2.26 Å in the perfect crystal."}, "primitive_cell_Å": ["0.0000 5.0511 0.0000", "-0.0077 0.0000 5.0781", "5.2654 0.0000 -0.0080"], "supercell_matrix": [[-2, 1, -1], [1, -2, -1], [-1, -2, 1]], "nearest_image_Å": 12.5}, "run_times": ["r²SCAN relaxation in VASP, with core levels and a triplet's single point, 3 runs (144 atoms): 909 to 1,362 s each on 16 vCPUs (AMD EPYC).", "r²SCAN relaxation of the perfect cell in VASP, with core levels (144 atoms): 748 s on 16 vCPUs (AMD EPYC).", "r²SCAN single point in VASP, and its Bader charges in critic2, 4 runs (144 atoms): 219 to 322 s each on 16 vCPUs (AMD EPYC).", "r²SCAN single points without a core hole and with each, in VASP, from a semilocal warm-up, 4 runs (144 atoms): 450 to 1,071 s each on 16 vCPUs (AMD EPYC).", "HSE06 single point without a core hole, in VASP, from a semilocal warm-up, 4 runs (144 atoms): 1,276 to 1,847 s each on 16 vCPUs (AMD EPYC).", "HSE06 single point with a core hole, in VASP, from a semilocal warm-up, 9 runs (144 atoms): 953 to 2,092 s each on 16 vCPUs (AMD EPYC, Intel Xeon).", "PBEsol single points without a core hole and with each, in VASP, from a semilocal warm-up, 4 runs (144 atoms): 225 to 827 s each on 16 vCPUs (AMD EPYC).", "PBEsol single point without a core hole, in VASP, from a semilocal warm-up (144 atoms): 122 s on 16 vCPUs (AMD EPYC)."]}